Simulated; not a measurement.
{"step": "C–H + H₂O → C–OH + H₂", "site": "a dangling bond on C, backed by three Si", "place": "0.8 Å into the 4H-SiC from interface 2, the C face, (000-1), of 4H-SiC under SiO₂", "stack": "SiO₂ on the polar faces of 4H-SiC", "series": ["a molecule that takes the H off one passivated site (at H185, a dangling bond on C, backed by three Si) in a stack of SiO₂ on the polar faces of 4H-SiC, by the molecule", "the step X–H + H₂O → X–OH + H₂ (X is the site's own atom), at the dangling bonds in a stack of SiO₂ on the polar faces of 4H-SiC"], "model": "The clean cell has 282 atoms and is 11.1 × 11.1 Å in the plane. It repeats 15 Å of 4H-SiC and 11 Å of amorphous SiO₂, with no vacuum. In the plane the 4H-SiC has r²SCAN's lattice constant (a = 3.078 Å). The film is one small, fully bonded network of about 2.2 g/cm³, which stands in for the glass. Interface 1 has 11 Si–O bonds to the film, with one C adatom on three Si. Interface 2 has eight C–Si and three C–O bonds to the film. The cell is one of 48 networks that were annealed by switching bonds under a model of springs, with eight H atoms on chosen sorts of site. The learned potential PET-MAD relaxed the lowest, and r²SCAN chose among eight for a low energy, a clean gap, a small field in the channel and a usual density. The cell was aged until 47 anneals and pushes with PET-MAD proposed nothing that r²SCAN put 0.01 eV lower. r²SCAN then relaxed its atoms and its period. A real interface has many local structures, and this is only one.", "method": "Plane-wave PAW DFT in our DFT code, with waves that fade out about a cutoff of 510 eV and end at 561, the one k-point (¼, ¼, ¼) and 0.01 eV of Gaussian smearing. A model of springs sketched routes for this step, with its possible partners and the sides from which they meet. PET-MAD and another learned potential followed those, and proposed 3 routes. The meta-GGA r²SCAN took a single point at each one's top, and relaxed the ends of each, with all atoms free in a fixed lattice. It ran a climbing-image nudged elastic band of five inner images on 2 of them, and the one with about the lowest top is given, with a preference for the named bonds and for low ends. The screened hybrid HSE06 then relaxed that route's ends and band again. The values in the double range-separated hybrid HISS are single points on HSE06's structures. The values in r²SCAN+rVV10 and the GGA RPBE are single points on r²SCAN's structures. The periodic images of each stage's fitted dipole are removed by this study's own model of layered dielectrics. Every functional's start, top and end were solved with a search for lower electronic states. This is one step at one site of one model, and another mechanism can be lower. The energies have no vibrations, tunnelling or temperature.", "known_errors": "Against 10 measured activation energies of H₂'s reaction with dangling bonds and of the H's loss, with zero-point terms, HSE06 was 0.35 eV off on average (16% of their size). That missed our marks, but beat predicting no change between like cases. The others' mean misses were: HISS 0.36 eV (17%), r²SCAN 0.39 eV (18%). At the Si and Ge of a channel, its barriers counted from H₂ in the gas were on average 0.33 eV too low (21%), and its energies to free an H atom 0.48 eV too high (18%). Some of the measured barriers count from H₂ dissolved in the oxide, which could move that first error by 0.1 eV (6%) either way. Those are all in Si, SiGe, SiC or SiO₂, and no other material's, passivant's or step's energy was checked. In 162 cases drawn at random, a wider search from another seed found a top over 0.1 eV lower in r²SCAN for 11, by up to 1.05 eV (65% of its barrier). In 124 cases, VASP's r²SCAN barrier on the same structures differed by 0.01 eV on average (0.9%).", "notes": ["In HSE06, HISS, r²SCAN and r²SCAN+rVV10 the top is lower with more unpaired spins than the path had, and has that state's energy, without a relaxation of its own."], "conventions": "The reaction energy is the end's less the start's. Each is this route's own local minimum, with the reactants or the products side by side, and their lowest form can lie well under it. Atoms keep their numbers in the clean stack, but for added ones and the site's own H, which follow those, and z runs across the layers. Each near atom is given in one periodic image, so a bond may cross the cell's edge. An IAO charge is an atom's charge in our DFT code's intrinsic atomic orbitals.", "bonds_in_HSE06": {"broken": ["C4–H283", "O284–H286"], "formed": ["C4–O284", "H283–H286"]}, "barrier_eV": {"HSE06": 6.41, "HISS": 6.77, "r²SCAN": 5.94, "r²SCAN+rVV10": 5.87, "RPBE": 6.19}, "reverse_barrier_eV": {"HSE06": 4.0, "HISS": 4.3, "r²SCAN": 3.62, "r²SCAN+rVV10": 3.6, "RPBE": 3.8}, "reaction_energy_eV": {"HSE06": 2.41, "HISS": 2.47, "r²SCAN": 2.32, "r²SCAN+rVV10": 2.28, "RPBE": 2.39}, "eV over the neutral passivated site alone and H₂O in the gas": {"start": {"HSE06": -0.11, "HISS": -0.17, "r²SCAN": -0.27, "r²SCAN+rVV10": -0.46, "RPBE": 0.2}, "top": {"HSE06": 6.3, "HISS": 6.6, "r²SCAN": 5.68, "r²SCAN+rVV10": 5.41, "RPBE": 6.39}, "end": {"HSE06": 2.3, "HISS": 2.3, "r²SCAN": 2.06, "r²SCAN+rVV10": 1.82, "RPBE": 2.59}}, "agreement_of_the_functionals": {"spread_of_the_barrier": "0.90 eV, or 14% of HSE06's barrier", "all_give_the_reaction_energy_one_sign": true}, "paths": {"HSE06": {"distance_along_it_angstrom": [0.0, 1.26, 4.29, 10.29, 12.97, 17.19, 21.47], "uncorrected_energy_eV": [0.0, 0.14, 0.19, 1.47, 6.42, 2.74, 2.4], "lengths_angstrom": {"C4–H283": [1.1, 1.09, 1.1, 1.09, 2.26, 4.45, 7.04], "C4–O284": [7.22, 6.58, 5.88, 2.98, 2.39, 1.44, 1.44], "H283–H286": [6.74, 6.48, 5.34, 2.32, 1.24, 0.74, 0.74], "O284–H286": [0.96, 0.96, 0.96, 0.96, 2.19, 3.87, 6.23]}}, "r²SCAN": {"distance_along_it_angstrom": [0.0, 2.25, 6.12, 9.08, 15.06, 17.18, 24.48], "uncorrected_energy_eV": [0.0, 0.05, 0.17, 0.3, 2.15, 5.99, 2.32], "lengths_angstrom": {"C4–H283": [1.1, 1.1, 1.1, 1.1, 2.04, 2.44, 7.02], "C4–O284": [7.21, 7.05, 5.99, 5.0, 2.96, 2.61, 1.45], "H283–H286": [6.73, 6.01, 6.05, 4.29, 1.33, 1.21, 0.74], "O284–H286": [0.96, 0.96, 0.96, 0.96, 2.1, 2.2, 6.18]}}}, "hydrogen's_vibrations_in_r²SCAN": {"moving_atoms_with_all_others_held": ["H283", "H286"], "harmonic_modes_per_cm": {"start": [402, 920, 928, 1162, 2935, 3669], "top": [552, 868, 1207, 1272, 1647, 2755], "end": [118, 153, 211, 323, 348, 4422]}, "note": "The top's unstable mode needs atoms that are held here, so it isn't among these, and the top's zero-point term keeps a mode too many.", "zero_point_energy_to_add_eV": {"barrier": {"H": -0.106, "D": -0.075}, "reverse_barrier": {"H": 0.169, "D": 0.119}, "reaction_energy": {"H": -0.275, "D": -0.195}}}, "rates": {"about": "Estimates as (kT/h) exp(−barrier/kT), with any zero-point term above, and with no entropy or tunnelling. They are for atoms that already lie as at that end, so the supply of a reactant isn't in them. A barrier under 0.15 eV has none, nor has a path with no top between its ends, or an end that is held or that lies over a dip. The isotope ratio is from the harmonic partition functions of the modes above. An error of 0.1 eV is a factor of 18 at 125 °C, and of 6 at 400 °C.", "forward at 125 °C": {"log10_per_second": {"HSE06": -66.9, "HISS": -71.4, "r²SCAN": -60.9, "r²SCAN+rVV10": -60.0, "RPBE": -64.1}, "spread_in_decades": 11.4, "rate_over_that_with_D_for_every_moving_H": 2.6}, "forward at 400 °C": {"log10_per_second": {"HSE06": -34.1, "HISS": -36.7, "r²SCAN": -30.5, "r²SCAN+rVV10": -30.0, "RPBE": -32.4}, "spread_in_decades": 6.7, "rate_over_that_with_D_for_every_moving_H": 1.7}, "reverse at 125 °C": {"log10_per_second": {"HSE06": -39.9, "HISS": -43.6, "r²SCAN": -35.0, "r²SCAN+rVV10": -34.8, "RPBE": -37.3}, "spread_in_decades": 8.8, "rate_over_that_with_D_for_every_moving_H": 0.6}, "reverse at 400 °C": {"log10_per_second": {"HSE06": -18.1, "HISS": -20.3, "r²SCAN": -15.2, "r²SCAN+rVV10": -15.1, "RPBE": -16.6}, "spread_in_decades": 5.2, "rate_over_that_with_D_for_every_moving_H": 0.9}}, "electrons_in_HSE06": {"gap of 4H-SiC, eV": 3.13, "start": {"iao_charges": {"H283": 0.2, "O284": -0.79, "H285": 0.4, "H286": 0.39, "C4": -0.99}}, "top": {"iao_charges": {"H283": 0.34, "O284": -0.68, "H285": 0.39, "H286": -0.18, "C4": -0.65}, "hirshfeld_spins": {"C4": -0.15, "H286": 0.08, "Si204": 0.04, "C15": 0.03}, "localised orbitals over the valence edge of 4H-SiC": [{"eV": -0.12, "spin": "down", "filling": 1.0, "largest_shares": {"H286": 0.09, "C4": 0.07, "C15": 0.05, "O271": 0.04}}, {"eV": 1.33, "spin": "down", "filling": 0.0, "largest_shares": {"C4": 0.37, "H286": 0.15, "O284": 0.06}}]}, "end": {"iao_charges": {"H283": 0.0, "O284": -0.57, "H285": 0.37, "H286": 0.0, "C4": -0.58}}}, "ends_in_HSE06": {"start": [{"atom": "H283", "bonds_angstrom": {"C4": 1.095}}, {"atom": "O284", "bonds_angstrom": {"H285": 0.96, "H286": 0.961}, "bond_angles_degrees": [105.2]}, {"atom": "H285", "bonds_angstrom": {"O284": 0.96}}, {"atom": "H286", "bonds_angstrom": {"O284": 0.961}}, {"atom": "C4", "bonds_angstrom": {"H283": 1.095, "Si18": 1.863, "Si30": 1.865, "Si21": 1.872}, "bond_angles_degrees": [107.2, 108.3, 108.7, 109.8, 111.2, 111.5]}], "end": [{"atom": "H283", "bonds_angstrom": {"H286": 0.744}}, {"atom": "O284", "bonds_angstrom": {"H285": 0.964, "C4": 1.436}, "bond_angles_degrees": [111.8]}, {"atom": "H285", "bonds_angstrom": {"O284": 0.964}}, {"atom": "H286", "bonds_angstrom": {"H283": 0.744}}, {"atom": "C4", "bonds_angstrom": {"O284": 1.436, "Si18": 1.878, "Si30": 1.884, "Si21": 1.89}, "bond_angles_degrees": [100.0, 109.7, 110.9, 111.4, 111.4, 113.0]}]}, "near_atoms_in_HSE06_angstrom": {"start": {"H286": [-3.43, -0.62, -4.01], "H283": [1.68, 0.19, 0.32], "O271": [-0.21, -1.92, -0.02], "O284": [-3.37, -1.4, -3.46], "C4": [1.69, 0.23, 1.42], "O282": [-0.06, 1.71, -1.03], "O262": [-2.07, -0.43, -1.06], "Si30": [0.4, 1.44, 1.99], "H285": [-2.59, -1.87, -3.77], "Si18": [1.29, -1.48, 2.04], "O261": [1.2, -1.89, -2.17], "Si198": [0.86, 2.95, -0.48], "Si196": [-3.45, -1.17, -0.59], "O251": [2.32, 2.57, -1.04], "Si208": [2.52, -1.05, -2.62], "Si21": [3.41, 0.76, 1.95], "O243": [2.08, 0.33, -3.32], "O273": [3.46, -0.76, -1.34], "Si206": [3.82, 2.64, -0.47], "O249": [-3.69, -2.72, -1.02], "O228": [-4.85, -0.51, -1.1], "O237": [4.7, 1.43, -1.04], "C36": [3.42, 0.75, 3.84], "O252": [-4.25, 2.01, -3.18], "O276": [-1.59, -3.41, -5.27], "O245": [-2.0, -0.59, -6.36], "O254": [-3.89, 0.87, -5.39], "Si218": [-3.2, 0.41, -6.77], "H189": [-3.99, -2.76, -5.74], "Si188": [-2.92, -3.64, -6.18]}, "top, those over 0.1 Å from the start": {"H286": [0.0, 0.0, 0.0], "H283": [1.07, 0.1, -0.63], "O271": [-0.34, -2.13, -0.03], "O284": [2.04, 0.19, -0.79], "C4": [1.61, 0.28, 1.56], "O282": [-0.13, 1.98, -1.1], "Si30": [0.29, 1.53, 1.98], "H285": [2.12, 1.05, -1.21], "Si198": [0.83, 3.12, -0.49], "O251": [2.3, 2.78, -1.08], "Si208": [2.64, -1.15, -2.66], "O243": [2.21, 0.21, -3.43], "O273": [3.95, -1.01, -1.68], "Si206": [3.81, 2.74, -0.51], "O249": [-3.86, -2.56, -1.14], "O228": [-4.71, -0.2, -1.06], "O237": [4.52, 1.45, -1.13], "O276": [-1.63, -3.54, -5.28]}, "end, those over 0.1 Å from the start": {"H286": [-3.31, -1.03, -3.7], "H283": [-2.91, -1.64, -3.56], "O271": [-0.31, -2.04, -0.02], "O284": [1.59, 0.01, 0.0], "O282": [-0.13, 1.85, -1.07], "H285": [1.85, 0.79, -0.51], "O273": [3.65, -0.83, -1.49], "O228": [-4.77, -0.4, -1.1]}}, "other_routes_in_r²SCAN": ["Its top lies 0.20 eV under the given one's, and in it Si204–O284 also breaks."], "run_times": ["r²SCAN relaxation in our DFT code (282 atoms): 48 s on 16 vCPUs (AMD EPYC).", "r²SCAN single point with a search for lower states in our DFT code, 5 runs (282 to 285 atoms): 100 to 425 s each on 16 vCPUs (AMD EPYC, Intel Xeon, Intel Xeon 6975P-C).", "sketches of the reaction's routes from a model of springs: 5 s on 2 vCPUs (AMD EPYC).", "searches for saddles and their ends with a learned potential, and not DFT (285 atoms): 121 s on one shared H100.", "r²SCAN single point in our DFT code, 3 runs (285 atoms): 50 to 91 s each on 16 vCPUs (AMD EPYC 9755, Intel Xeon, Intel Xeon 6975P-C).", "r²SCAN relaxation of a reaction's end in our DFT code, 6 runs (285 atoms): 99 to 254 s each on 16 vCPUs (Intel Xeon, Intel Xeon 6975P-C).", "search of the reaction's routes with the learned potential PET-MAD (285 atoms): 1,230 s on 16 vCPUs (AMD EPYC).", "r²SCAN elastic band in our DFT code, 2 runs (285 atoms): 2,539 to 3,480 s each on 16 vCPUs (Intel Xeon).", "HSE06 relaxation in our DFT code (282 atoms): 221 s on 16 vCPUs (AMD EPYC).", "HSE06 single point with a search for lower states in our DFT code (282 atoms): 29 s on one H200.", "HSE06 relaxation of a reaction's end in our DFT code, 2 runs (285 atoms): 409 to 435 s each on 16 vCPUs (Intel Xeon).", "HSE06 elastic band in our DFT code (285 atoms): 11,054 s on 32 vCPUs (Intel Xeon).", "HSE06 single point with a search for lower states in our DFT code, 4 runs (285 atoms): 548 to 6,447 s each on 32 vCPUs (AMD EPYC, Intel Xeon).", "HISS single point with a search for lower states in our DFT code, 4 runs (285 atoms): 643 to 4,245 s each on 32 vCPUs (AMD EPYC, Intel Xeon).", "HISS single point with a search for lower states in our DFT code (282 atoms): 53 s on one H200.", "RPBE single point with a search for lower states in our DFT code, 5 runs (282 to 285 atoms): 92 to 509 s each on 16 vCPUs (AMD EPYC, Intel Xeon).", "r²SCAN+rVV10 single point with a search for lower states in our DFT code, 5 runs (282 to 285 atoms): 80 to 612 s each on 16 vCPUs (AMD EPYC, Intel Xeon, Intel Xeon Platinum 8488C).", "r²SCAN displacements of hydrogen in our DFT code, 3 runs (285 atoms): 248 to 355 s each on 16 vCPUs (AMD EPYC, Intel Xeon)."]}